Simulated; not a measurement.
{"formula": "KGeH3", "space_group": "P2_1/m", "property": "self-trapping of a carrier as a small polaron", "of": {"carrier": "electron"}, "method": {"name": "r²SCAN supercell at one k-point, searched from several distortions in PBEsol, with the carrier's self-interaction avoided by taking its energy from an orbital of the distorted, neutral cell and its forces from a run with a twentieth of it, and corrected for the cell's size", "program": "VASP 6.6.1, with our DFT code for the permittivities, and pydefect 0.10.1 for the correction", "known_error": "In 34 cases in oxides and halides, of which only three were free holes, it agreed with measurement on whether a carrier traps itself."}, "notes": ["A starting distortion around a single atom was calculated for Ge and K, and for no other element.", "The remaining notes are on the crystal's structure and ground state.", "The gap in r²SCAN is typically 20 to 30% too narrow, by our tests."], "caution": "Some of these results are doubtful; see the notes after them.", "values": {"trapping_energy_eV": 0.0}, "structure": {"cell": {"a": 4.789, "b": 5.369, "c": 6.956, "beta": 110.13}, "sites": [["K", "2e", 0.1412, 0.25, 0.2529], ["Ge", "2e", 0.3817, 0.25, 0.8195], ["H", "2e", 0.7221, 0.25, 0.8363], ["H", "4f", 0.3018, 0.0346, 0.649]], "relaxed_in": "r²SCAN", "starting_structure": "a calculated one, made by putting other elements into a structure from the Materials Project or the Crystallography Open Database and relaxing it with the learned potential PET-OMat"}, "ground_state": {"method": "r²SCAN", "program": "our DFT code", "energy_above_hull_meV_per_atom": 0, "magnetic_order": "none"}, "notes_on_the_results": {"notes": ["The supercell has 60 atoms, and its images lie 10.7 Å apart. In that cell, at one mean-value k-point, away from Γ, VASP relaxed three starting distortions with PBEsol, in which none bound the electron, and then the likeliest of them with r²SCAN. In r²SCAN, at that k-point, the undistorted cell's lowest empty orbital is 57% on Ge, 36% on K and 7% on H, counting only what lies within spheres about the atoms, which would miss much of it if it is s-like.", "No self-trapped electron was found. Held on a pair of Ge that were 3.55 Å apart, it costs 0.40 eV more than a free electron at the conduction-band bottom, and is on the verge of spreading out. So the trapping energy is given as 0. A large polaron, wider than the cell, isn't ruled out.", "Another form of this crystal is 3 meV per atom lower, so this one may be unstable to a distortion that this supercell can't hold."]}, "run_times": {"this_property": ["Our DFT code, r²SCAN single point, 2 runs (10 atoms): 7 s (60 k-points) and 13 s (216 k-points) on 4 vCPUs (Intel Xeon).", "Our DFT code, r²SCAN DFPT Γ-point phonons, permittivity and Born charges with their ground state (10 atoms, 90 k-points, further k-points of its own for the field's response): 31 s on 16 vCPUs (Intel Xeon).", "pydefect, finite-size charge corrections: 2 s on 4 vCPUs (Intel Xeon)."]}}